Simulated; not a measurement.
{"compound": "Ag(C10H10F7O2)(PEt3)", "formula": "C16H25AgF7O2P", "g_per_mol": 521.2, "ligands_with_charges_guessed_from_their_bond_lengths": {"C10H10F7O2": "CC(C)(C)C(=O)C=C([O-])C(F)(F)C(F)(F)C(F)(F)F, bound by 2 O", "PEt3": "CCP(CC)CC, bound by 1 P"}, "crystal": "The start is a measured structure (at 173 K, Kariniemi et al., 2011, doi:10.1021/cm200402j; COD 4000759). As it's used here, it's in Pbcn and is made of molecules, with 8 C16H25AgF7O2P in a primitive cell.", "method": "Plane-wave PAW DFT in VASP 6.6.1, at 520 eV, without spin–orbit coupling. rev-vdW-DF2 relaxed the crystal, with its cell and in its starting symmetry unless a mode at Γ proved clearly unstable, and the free molecule. r²SCAN-D4, r²SCAN+rVV10 and, in all but the dearest crystals, PBE0-D4 are single points on those structures. The compound is taken to stay this crystal and to evaporate whole: melting, other crystal forms, the loss of a ligand and decomposition weren't calculated, so a value doesn't show that it can be sublimed. Each molecule is in a cube that keeps it over 9 Å from its images, with a dipole correction. The crystal's k-mesh is 1×1×1 for its energies, in a primitive cell of 15.4×16.1×17.0 Å, and repeats over at least 10.5 Å for its relaxation. PBE0's exact exchange is cut off at 7 Å in both phases. No larger or smaller molecule was tried in the vapour. Every method shares rev-vdW-DF2's harmonic vibrations. The crystal has no thermal expansion or disorder, which overstates the entropy of sublimation and the pressure. The gas is ideal, with one conformer and any mirror image. Above its melting point the real pressure is the liquid's, which is lower. The vibrations come from finite differences, of 0.007 Å in the gas and 0.015 Å in the crystal, in a cell of 416 atoms at one k-point, with Phonopy and no dipole–dipole correction. Imaginary modes count as real, and none as under 8 cm⁻¹. By our own approximation, each group that can turn has a weak further spring, so that its entropy tends to a free rotor's and doesn't grow without limit.", "known_errors": ["In a check against measurements, rev-vdW-DF2 met our marks for enthalpies and temperatures, but missed our mark for changes between like compounds. They're mostly halides, carbonyls, cyclopentadienyls and β-diketonates, with no amide or alkoxide. Some vibrations, single points and gases' shapes were redone after its first scores.", "On 69 measured crystals the enthalpy's mean error was 13% in rev-vdW-DF2, 13% in r²SCAN-D4, 19% in r²SCAN+rVV10 and 11% in PBE0-D4, with biases of +8%, +3%, +17% and +3%. Part of that is the measurements', as two of one compound differ by 13% on average, in the 39 that have several. In rev-vdW-DF2 the change between 92 like pairs was off by 14 kJ/mol (81% of its mean size), with the right sign in 40 of the 53 changes of 10 kJ/mol or more.", "On 29, the kelvins at which a measured pressure is reached were off by 8%, 12%, 8% and 12%, in that order of methods, and the pressures by a mean 1.0, 1.6, 1.0 and 1.7 powers of ten. For the 16 metal-organics, hypothetical packings included, log10 of the calculated pressure over the measured one averaged +1.2, +1.9, +0.1 and +2.4, and 9 M(acac)3's entropies of sublimation were 12 to 20% too high, which r²SCAN+rVV10's high enthalpies offset.", "Hypothetical packings were off by 24% in 25 enthalpies and 15% in 6 temperatures, in rev-vdW-DF2. The worst temperature, ZrBr4's, was off by -44%.", "A second DFT program, our DFT code, repeated 44 early crystals' static energies on the same structures. It differed by a mean 1.5% in r²SCAN+rVV10, but was always lower in rev-vdW-DF2: by 4 to 7% for compounds with carbon, and by up to 18% for halides.", "In small crystals, 680 eV (six tested) or finer grids (five) moved the static energies by 0.6% at most. Another 3 Å on the least vacuum and the mesh's least repeat (eleven) moved them by up to 0.3%, or 2% in SbI3. A larger cell for the vibrations moved six crystals' entropies by up to 1.6%, and their lowest optical modes by up to 7%, but in 39 whose first cell had forces of over 0.04 eV/Å it moved the entropy by up to 6%, and in 17 of those a low mode by 10 to 58%. ", "For a random 30 early molecules of over 35 atoms, a longer search of the gas's shapes, from another seed, gained at most 0.6 kJ/mol (0.3% of the static energy). "], "spin": {"net_unpaired_electrons": "0", "about": "No other spin of the crystal's own molecule was calculated."}, "sublimation": [{"change": "Ag(C10H10F7O2)(PEt3), crystal → Ag(C10H10F7O2)(PEt3), gas", "static_energy_kJ_per_mol": {"rev-vdW-DF2": 140.8, "r²SCAN-D4": 135.7, "r²SCAN+rVV10": 158.4, "PBE0-D4": 125.2, "range": "33.2 kJ/mol, 24% of their mean size"}, "enthalpy_at_298_K_kJ_per_mol": {"rev-vdW-DF2": 137.3, "r²SCAN-D4": 132.2, "r²SCAN+rVV10": 155.0, "PBE0-D4": 121.8, "range": "33.2 kJ/mol, 24% of their mean size"}, "entropy_at_298_K_and_1_bar_J_per_mol_K": 272, "zero_point_change_kJ_per_mol": -2.2}], "vapour_pressure_over_the_crystal": {"°C": [25, 100, 150, 200], "log10_Pa": {"rev-vdW-DF2": [0.0], "r²SCAN-D4": [0.7, 2.8, 4.5], "r²SCAN+rVV10": [-7.9, -2.5, 0.0, 2.0], "PBE0-D4": [-2.1, 2.1, 4.1, 5.7]}, "K_at_which_it_is_133_Pa_(1_Torr)": {"rev-vdW-DF2": 421, "r²SCAN-D4": 405, "r²SCAN+rVV10": 476, "PBE0-D4": 373, "range": "103 K, 25% of their mean size"}}, "parts_of_the_first_static_energy_kJ_per_mol": {"parting_the_rigid_molecules_in_rev-vdW-DF2": 156.1, "their_relaxing_in_the_gas_in_rev-vdW-DF2": -15.2, "the_D4_term_of_r²SCAN-D4": 78.7, "the_D4_term_of_PBE0-D4": 130.4}, "in_rev-vdW-DF2": {"mean_bonds_Å": {"measured": {"Ag–O": 2.275, "Ag–P": 2.325}, "relaxed_crystal": {"Ag–O": 2.279, "Ag–P": 2.318}, "gas": {"Ag–O": 2.243, "Ag–P": 2.301}}, "crystal": {"density_g_per_cm3": 1.648, "short_contacts_between_molecules_Å": {"H···H": 2.07, "O···H": 2.42, "C···H": 2.85, "Ag···Ag": 3.51}, "lowest_optical_modes_at_Γ_cm-1": "2i 7 7 12 14 15 15 15 18 20 20 22", "space_group": "Pbcn", "hall_symbol": "-P 2n 2ab", "cell_Å_and_degrees": [15.393, 16.965, 16.091, 90.0, 90.0, 90.0], "fractional_sites": "Ag 0.4744 0.5887 0.6438; P 0.3854 0.4890 0.5944; F 0.8746 0.6246 0.7931; F 0.9368 0.6660 0.6786; F 0.8985 0.7514 0.7746; F 0.7093 0.6715 0.8185; F 0.7240 0.7942 0.7736; F 0.7952 0.7470 0.6308; F 0.7681 0.6206 0.6566; O 0.5908 0.6388 0.7053; O 0.4617 0.7202 0.6012; C 0.5869 0.7764 0.6643; C 0.6195 0.7094 0.7028; C 0.5094 0.7791 0.6150; C 0.3994 0.8473 0.5248; C 0.4653 0.9194 0.6451; C 0.5556 0.8896 0.5190; C 0.3726 0.3278 0.5428; C 0.3130 0.4580 0.7522; C 0.3058 0.5979 0.4869; C 0.8754 0.6834 0.7363; C 0.7077 0.7177 0.7483; C 0.7856 0.6921 0.6926; C 0.4825 0.8588 0.5757; C 0.4330 0.3903 0.5797; C 0.2898 0.4735 0.6612; C 0.3374 0.5125 0.4925; H 0.6241 0.8307 0.6716; H 0.3808 0.9035 0.4952; H 0.3455 0.8270 0.5643; H 0.4087 0.8028 0.4760; H 0.5251 0.9349 0.6788; H 0.4178 0.8965 0.6902; H 0.4387 0.9740 0.6180; H 0.6166 0.8992 0.5534; H 0.5359 0.9464 0.4916; H 0.5691 0.8488 0.4674; H 0.4074 0.2714 0.5379; H 0.3147 0.3178 0.5816; H 0.3511 0.3439 0.4798; H 0.2533 0.4500 0.7893; H 0.3493 0.5080 0.7785; H 0.3522 0.4041 0.7594; H 0.2799 0.6103 0.4245; H 0.3585 0.6402 0.4996; H 0.2536 0.6100 0.5320; H 0.4901 0.3987 0.5391; H 0.4587 0.3718 0.6408; H 0.2508 0.4250 0.6348; H 0.2504 0.5276 0.6560; H 0.3883 0.5008 0.4454; H 0.2841 0.4707 0.4798"}, "gas": {"Ag(C10H10F7O2)(PEt3)": {"search": "The learned potential OrbMol-v2 relaxed 112 shaken starts, with any groups turned, and no other isomer tried. DFT relaxed the shape that it has in the crystal's start, and the potential's lowest. The second ended lower, by 9.5 kJ/mol.", "ligand_atoms_at_bonding_distance": "Ag has 2 O and 1 P", "dipole_D": 7.59, "symmetry_within_0.3_Å": {"symmetry_number": 1, "is_chiral": true}, "lowest_modes_cm-1": "8 13 17 25 27 33 40 56 64 74 76 93", "structure_Å": "Ag 0.346 -1.280 -1.080; P 1.489 -0.539 -2.934; F -0.506 2.222 -0.221; F -0.449 4.283 0.512; F 1.356 3.041 0.626; F 1.466 1.424 2.951; F -0.477 1.076 3.956; F -0.104 3.585 3.025; F -1.814 2.486 2.130; O 0.773 -0.055 0.869; O -1.072 -2.279 0.180; C -1.188 -0.810 2.066; C -0.086 0.011 1.794; C -1.612 -1.904 1.276; C -3.471 -2.300 3.022; C -3.874 -2.662 0.575; C -2.347 -4.207 1.848; C 2.180 -3.039 -4.048; C -0.726 0.860 -3.971; C 3.374 0.845 -1.354; C 0.010 3.026 0.741; C 0.125 1.235 2.722; C -0.445 2.576 2.163; C -2.829 -2.750 1.705; C 2.741 -1.664 -3.678; C 0.442 -0.048 -4.366; C 2.445 0.990 -2.563; H -1.764 -0.565 2.952; H -4.319 -2.963 3.257; H -3.861 -1.272 2.960; H -2.763 -2.355 3.863; H -4.738 -3.302 0.813; H -3.440 -2.993 -0.379; H -4.237 -1.629 0.454; H -1.892 -4.558 0.912; H -3.199 -4.860 2.096; H -1.601 -4.298 2.653; H 1.744 -3.536 -3.169; H 1.396 -2.966 -4.816; H 2.975 -3.686 -4.447; H -1.340 1.105 -4.850; H -0.378 1.808 -3.534; H -1.373 0.368 -3.229; H 2.804 0.590 -0.448; H 3.902 1.792 -1.165; H 4.137 0.069 -1.516; H 3.176 -1.158 -4.559; H 3.549 -1.770 -2.935; H 0.062 -0.979 -4.818; H 1.091 0.439 -5.116; H 3.003 1.278 -3.473; H 1.702 1.782 -2.371"}}}, "doubts": ["Some of these results are doubtful; see the notes after them."], "notes_on_the_results": {"doubts": ["Free Ag(C10H10F7O2)(PEt3) has 2 modes under 15 cm⁻¹ in size. Unless it's only a group's turning, such a mode swings too far in the harmonic model, and each may overstate the pressure two to four times."]}, "run_times": ["r²SCAN single point on a molecule, to choose its spin, in VASP (52 atoms): 91 s on 16 vCPUs (AMD EPYC).", "rev-vdW-DF2 relaxation of a crystal and its cell in VASP (416 atoms): 9,597 s on 32 vCPUs (AMD EPYC).", "rev-vdW-DF2 force constants of a crystal by finite differences in VASP, 39 runs (416 atoms): 3,105 to 10,035 s each on 32 vCPUs (AMD EPYC, Intel Xeon).", "phonons and free energies from the force constants, in Phonopy (416 atoms): 22 s on 4 vCPUs (AMD EPYC).", "single points on a crystal, up to r²SCAN+rVV10, in VASP (416 atoms): 1,791 s on 32 vCPUs (AMD EPYC).", "single points on a crystal, up to PBE0, in VASP (416 atoms): 8,582 s on 32 vCPUs (AMD EPYC).", "rev-vdW-DF2 single point on a molecule in its crystal's shape, in VASP (52 atoms): 244 s on 16 vCPUs (AMD EPYC).", "a search of a molecule's shapes, with the learned potential OrbMol-v2 (52 atoms): 810 s on 8 vCPUs (AMD EPYC).", "rev-vdW-DF2 relaxation of a molecule in VASP, 2 runs (52 atoms): 2,735 to 2,875 s each on 16 vCPUs (AMD EPYC).", "rev-vdW-DF2 force constants of a molecule by finite differences in VASP, 9 runs (52 atoms): 2,142 to 4,776 s each on 16 vCPUs (AMD EPYC, Intel Xeon).", "single points on a molecule, up to r²SCAN+rVV10, in VASP (52 atoms): 1,006 s on 16 vCPUs (AMD EPYC).", "single points on a molecule, up to PBE0, in VASP (52 atoms): 2,060 s on 16 vCPUs (AMD EPYC)."]}